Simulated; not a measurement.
{"formula": "RbSm2CuS4", "space_group": "Cmcm", "property": "Bader charges", "method": {"name": "r²SCAN, with Bader's analysis of the density", "program": "our DFT code", "known_error": "In our tests on ten compounds of lanthanides with 4f in the core, our DFT code's charge on the lanthanide was 0.03 to 0.08 e higher than VASP's, and no other element's differed by more."}, "notes": ["Sites are numbered by element in the order of the structure's list, and are given only where an element's atoms differ by 0.05 e or more.", "A Bader charge is not an oxidation state: in a salt it's usually smaller, and in an alloy it also counts how the atoms share the space.", "Our own script averages the atoms' charges, and gives any maximum of the density on a bond between two like atoms of a non-metal or metalloid to those atoms.", "The remaining notes are on the crystal's structure and ground state.", "Sm is calculated as trivalent, with its 4f electrons held in the core, so their moment and levels are left out. Its PAW file is pslibrary's, regenerated with an added f projector that was set by agreement with VASP.", "Sm's empty 4f level may really lie below the conduction band, and narrow the gap.", "r²SCAN puts Cu's and Ag's filled d levels too high, so such a compound's gap is typically 0.6 to 1.1 eV too narrow, and can close."], "values": {"mean_charges_e": {"Rb": 0.82, "Sm": 1.94, "Cu": 0.45, "S": -1.29}, "charges_of_unlike_sites_e": {"S1": -1.39, "S2": -1.2, "S3": -1.28}, "mean_basin_volumes_Å3": {"Rb": 25.9, "Sm": 17.9, "Cu": 13.8, "S": 30.2}}, "structure": {"cell": {"a": 4.04, "b": 13.947, "c": 13.92}, "sites": [["Rb", "4c", 0, 0.1059, 0.25], ["Sm", "8f", 0, 0.3654, 0.0615], ["Cu", "4c", 0, 0.8346, 0.25], ["S", "4a", 0, 0, 0], ["S", "4c", 0, 0.4236, 0.25], ["S", "8f", 0, 0.2605, 0.6118]], "relaxed_in": "r²SCAN", "starting_structure": "a measured one from the Crystallography Open Database"}, "ground_state": {"method": "r²SCAN", "program": "our DFT code", "energy_above_hull_meV_per_atom": 0, "magnetic_order_without_4f_moments": "none"}, "run_times": {"this_property": ["Our DFT code, r²SCAN single point with Bader charges (16 atoms, 96 k-points): 38 s on 4 vCPUs (AMD EPYC)."]}}